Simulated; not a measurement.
{"formula": "LaMg2NbN4", "space_group": "Pmn2_1", "property": "piezoelectric response", "method": {"name": "r²SCAN, from the Berry phases and stresses of strained cells, the Born charges and the vibrations at Γ, at 0 K", "program": "dft", "known_error": "In our tests of r²SCAN on three crystals like wurtzite, d₃₃ was 2 to 20% from the measured one, and a soft crystal's coefficients, or those whose electrons' and atoms' parts largely cancel, can be much further off."}, "notes": ["The coefficients are the independent ones of one domain, in Voigt's notation, with x along a and y in the plane of a and b. e is for a held strain, and d for a free crystal. Both change sign in the inverted crystal.", "The remaining notes are on the crystal's structure and ground state.", "The gap in r²SCAN is typically 20 to 30% too narrow, by our tests."], "structure": {"cell": {"a": 7.4, "b": 5.938, "c": 5.465}, "sites": [["La", "2a", 0, 0.1776, 0], ["Mg", "4b", 0.2493, 0.3316, 0.4846], ["Nb", "2a", 0, 0.8056, 0.4797], ["N", "2a", 0, 0.1352, 0.5322], ["N", "2a", 0, 0.786, 0.1245], ["N", "4b", 0.2162, 0.6608, 0.6055]], "relaxed_in": "r²SCAN", "starting_structure": "a calculated one from the Alexandria database"}, "values": {"largest_longitudinal_e_C_per_m2": 1.12, "largest_longitudinal_d_pC_per_N": 14.3, "largest_shear_d_pC_per_N": 18.3, "size_of_hydrostatic_d_pC_per_N": 1.2, "largest_longitudinal_g_mV_m_per_N": 89.3, "largest_thickness_coupling_k2_percent": 5.3, "largest_shear_thickness_coupling_k2_percent": 10.1, "largest_clamped_film_e31f_C_per_m2": 1.29, "largest_harvesting_figure_GPa": 11.5, "e_C_per_m2": {"e15": 0.07, "e24": 0.57, "e31": 0.56, "e32": 0.49, "e33": -1.12}, "d_pC_per_N": {"d15": 1.1, "d24": 13.6, "d31": 7.5, "d32": 5.6, "d33": -14.3}, "elastic_constants_GPa": {"C11": 197, "C12": 110, "C13": 107, "C22": 131, "C23": 74.7, "C33": 165, "C44": 41.8, "C55": 62.2, "C66": 53.2}}, "ground_state": {"method": "r²SCAN", "program": "dft", "energy_above_hull_meV_per_atom": 10, "magnetic_order": "none"}, "notes_on_the_results": {"notes": ["The longitudinal e is largest in size along c, at −1.12 C/m². Of that, +0.75 comes from the electrons with the atoms held, and −1.87 from the atoms' shifts.", "A plate's most nearly longitudinal thickness vibration has a coupling k² of up to 5.3%, with the plate's normal along c. Along it, the static permittivity with the cell held is 15.5, and the stiffness against stretching is 165 GPa. A shear thickness vibration's k² is up to 10.1%, with the normal along (x, y, z) = (0.00, 0.56, 0.83). Its motion is along (x, y, z) = (0.00, 0.86, −0.51), with an e of 0.72 C/m² in size and a stiffness at zero field of 36.9 GPa. The static permittivity along that normal is 14.3.", "In a film that its substrate holds in the plane, the transverse coefficient e₃₁,f, which is the charge on its faces for a stretch in the plane, is up to 1.29 C/m² in size, with the film's normal along c. With that normal, e₃₁,f is +1.29 C/m² for a stretch along (x, y, z) = (1.00, 0.00, 0.00), against +1.00 for one across that. Of the +1.29, −0.96 comes from the electrons with the atoms held, and +2.25 from the atoms' shifts. The harvesting figure e₃₁,f²/ε is up to 11.5 GPa, with the normal along c, where the film's relative permittivity is 16.3.", "In size, the largest longitudinal d is 14.3 pC/N, along c. The largest voltage coefficient g of a plate with electrodes on its faces, which is d over the free crystal's permittivity, both along its normal, is 89.3 mV m/N, along c. The largest shear coefficient of any cut is 18.3 pC/N in size, with the field along (x, y, z) = (0.00, 0.52, 0.86), and the shear in a plane that contains the field. The hydrostatic coefficient, which is the polarisation that an equal pressure on all sides gives, is 1.2 pC/N in size. For a field along the polar axis, in whichever sense gives the larger result, the least of the three principal strain coefficients is −7.5 pC/N."]}, "run_times": {"this_property": ["r²SCAN DFPT Γ-point phonons, permittivity and Born charges with their ground state (16 atoms, 36 k-points, further k-points of its own for the field's response): 41 s on 16 vCPUs (Intel Xeon).", "r²SCAN single point with Berry-phase polarisation, 7 runs (16 atoms, 100 k-points): 27 to 63 s each on 4 vCPUs (Intel Xeon), summing to 5.3 min.", "Together these used 32 vCPU-minutes."]}}